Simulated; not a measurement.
{"formula": "NaBaMnCl6", "space_group": "C2", "property": "magnetic ground state among collinear orders", "method": {"name": "r²SCAN+U+rVV10 (U = 1.7 eV on Mn)", "program": "dft", "known_error": "On oxides and halides with a U in our tests, it told rightly whether a magnet has a net moment or is an antiferromagnet in 158 of 184, missed measured ordered moments by 0.3 μB on average, and gave an order to 10 of 11 that really have none. Its competing phases and elements may have used any of our builds. Put on one zero, their energies agreed within 0.13 meV per atom in nine of ten, but about one magnetic run in fifty ended in another state."}, "notes": ["The moments are spins alone, and a site's is that within a sphere whose radius is about 0.4 of its atom's shortest bond.", "A label such as Cl1 counts that element's sites, in the structure's order.", "In our tests on five chlorides and bromides, the gap in r²SCAN with a U was up to 1.5 eV too narrow."], "caution": "Some of these results are doubtful; see the notes after them.", "structure": {"cell": {"a": 7.008, "b": 11.002, "c": 6.499, "beta": 92.91}, "sites": [["Na", "2a", 0, 0, 0], ["Ba", "2b", 0, 0.3153, 0.5], ["Mn", "2a", 0, 0.6477, 0], ["Cl", "4c", 0.1393, 0.7985, 0.2057], ["Cl", "4c", 0.1639, 0.5025, 0.1978], ["Cl", "4c", 0.2213, 0.1369, 0.2525]], "relaxed_in": "r²SCAN+U+rVV10 (U = 1.7 eV on Mn)", "starting_structure": "a calculated one from the Alexandria database"}, "values": {"magnetic_order": "ferromagnetic", "kind_of_order_is_decided_in_this_method": false, "net_moment_μB_per_formula_unit": 4.0, "magnetisation_T": 0.19, "site_moments_μB": {"Mn": 3.78, "Cl1": -0.04, "Cl2": -0.04, "Cl3": 0.04}, "list_of_orders": [{"order": "parallel spins", "energy_meV_per_magnetic_atom": 0}, {"order": "spins opposed in all of the Mn–Mn pairs at 6.50 Å and none at 6.52 Å", "energy_meV_per_magnetic_atom": 0.8}, {"order": "spins opposed in none of the Mn–Mn pairs at 6.50 Å and half at 6.52 Å", "energy_meV_per_magnetic_atom": 0.9}, {"order": "spins opposed in all of the Mn–Mn pairs at 6.50 Å and half at 6.52 Å", "energy_meV_per_magnetic_atom": 0.9}]}, "ground_state": {"method": "r²SCAN+U+rVV10", "program": "dft", "energy_above_hull_meV_per_atom": 69}, "notes_on_the_results": {"notes": ["By their coarse meshes of k-points, the list's energies can be several meV off.", "The magnetic order is undecided, since the lowest states are too close to rank with confidence. One of them has opposed spins and no net moment, and the values are for another.", "This is the lowest state found from six collinear starts. The list's distances and energies, per Mn, are from rougher runs with fewer k-points, on the structure relaxed from parallel spins. With the full k-points, and relaxed only where that promised a gain, the best other state lies 0.8 meV per Mn higher. The gap depends on the order: in r²SCAN+U+rVV10 and on the same k-points, another state, with opposed spins and no net moment, has a gap that is 0.08 eV wider. The list leaves out further states, from +1.3 up.", "The electrons with a U may settle in several states, and this is the lowest that a search found in this cell."]}}